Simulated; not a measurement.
{"formula": "RbLi(BH4)2", "space_group": "Cmc2_1", "property": "Seebeck coefficient against doping and temperature", "of": {"carriers": "holes"}, "method": {"name": "Boltzmann equation at a constant relaxation time, on HSE06's bands with spin–orbit coupling, as our own script fitted them to its levels and r²SCAN's", "program": "The DFT code and BoltzTraP2 26.3.1", "known_error": "In our only tests with gaps over 1 eV in r²SCAN, on three oxides and TiCoSb, whose gaps reach 2.2 eV, it fell short of all 14 measured coefficients, typically by a third."}, "notes": ["BoltzTraP2 interpolated the bands from 192 k-points that symmetry leaves distinct, and misses further points near the edges by about 4 meV.", "Each mass is that of one parabolic band with as many holes and the same conductivity or Seebeck coefficient.", "The values without an axis are for grains of all orientations side by side.", "While one sign of carrier conducts, the coefficient depends on how the relaxation time changes with energy, and not on its length. The second set of values has scattering in proportion to the density of states, which in doped crystals missed measurements by more, nearly always falling short, and sometimes had the wrong sign.", "Doping only moves the Fermi level in the static crystal's bands, which is crude at 10²¹ per cm³. Phonon drag and polarons are left out, and whether the crystal can be so doped or so heated isn't calculated.", "The remaining notes are on the crystal's structure and ground state.", "The gap in r²SCAN is typically 20 to 30% too narrow, by our tests."], "caution": "Some of these results are doubtful; see the notes after them.", "structure": {"cell": {"a": 4.5, "b": 14.2, "c": 7.838}, "sites": [["Rb", "4a", 0, 0.1269, 0], ["Li", "4a", 0, 0.3961, 0.0558], ["B", "4a", 0, 0.1881, 0.5843], ["B", "4a", 0, 0.4845, 0.7778], ["H", "4a", 0, 0.102, 0.5759], ["H", "4a", 0, 0.2218, 0.4412], ["H", "4a", 0, 0.4306, 0.3028], ["H", "4a", 0, 0.4692, 0.6246], ["H", "8b", 0.2191, 0.2133, 0.6648], ["H", "8b", 0.2239, 0.4505, 0.839]], "relaxed_in": "r²SCAN", "starting_structure": "a calculated one from the Materials Cloud three-dimensional crystals database, as copied in the data set Massive Atomic Diversity"}, "values": {"net_doping_per_cm3": [1e+18, 1e+19, 1e+20, 1e+21], "seebeck_coefficient_microvolt_per_K": {"300 K": [829, 630, 432, 234], "600 K": [875, 676, 478, 279], "900 K": [902, 703, 505, 306]}, "seebeck_coefficient_with_scattering_by_density_of_states_microvolt_per_K": {"300 K": [793, 595, 398, 214], "600 K": [872, 674, 476, 280], "900 K": [910, 712, 514, 316]}, "seebeck_coefficient_by_axis_microvolt_per_K": {"a": {"300 K": [811, 612, 414, 218], "600 K": [877, 679, 481, 283], "900 K": [913, 715, 516, 318]}, "b": {"300 K": [851, 653, 454, 253], "600 K": [870, 671, 472, 271], "900 K": [886, 687, 489, 288]}, "c": {"300 K": [832, 634, 435, 236], "600 K": [875, 677, 478, 279], "900 K": [901, 702, 504, 305]}}, "conductivity_over_relaxation_time_1e18_per_ohm_m_s": {"300 K": [0.0033, 0.033, 0.33, 3.3], "600 K": [0.0029, 0.029, 0.29, 2.9], "900 K": [0.0026, 0.026, 0.26, 2.6]}, "conductivity_over_relaxation_time_by_axis_1e18_per_ohm_m_s": {"a": {"300 K": [0.0029, 0.029, 0.29, 2.8], "600 K": [0.0024, 0.024, 0.24, 2.4], "900 K": [0.0022, 0.022, 0.22, 2.2]}, "b": {"300 K": [0.0016, 0.016, 0.16, 1.7], "600 K": [0.0015, 0.015, 0.15, 1.5], "900 K": [0.0013, 0.013, 0.13, 1.2]}, "c": {"300 K": [0.0054, 0.054, 0.54, 5.5], "600 K": [0.0049, 0.049, 0.48, 4.8], "900 K": [0.0043, 0.043, 0.43, 4.2]}}, "fermi_level_below_the_valence_band_top_eV": {"300 K": [-0.18, -0.12, -0.06, 0.0], "600 K": [-0.42, -0.3, -0.18, -0.06], "900 K": [-0.67, -0.49, -0.31, -0.13]}, "conductivity_mass_in_electron_masses": {"300 K": [8.6, 8.6, 8.5, 8.5], "600 K": [9.7, 9.7, 9.7, 9.8], "900 K": [11, 11, 11, 11]}, "seebeck_mass_in_electron_masses": {"300 K": [13, 13, 13, 13], "600 K": [9.6, 9.6, 9.6, 9.2], "900 K": [7.9, 7.9, 7.8, 7.7]}, "highest_power_factor_over_relaxation_time_1e10_W_per_m_K2_s": {"300 K": 18, "600 K": 22, "900 K": 24}, "doping_at_that_power_factor_per_cm3": {"300 K": 1e+21, "600 K": 1e+21, "900 K": 1e+21}, "seebeck_coefficient_at_that_power_factor_microvolt_per_K": {"300 K": 234, "600 K": 279, "900 K": 306}, "gap_of_these_bands_eV": 7.1}, "ground_state": {"method": "r²SCAN", "program": "dft", "energy_above_hull_meV_per_atom": 9, "magnetic_order": "none"}, "notes_on_the_results": {"notes": ["The holes are so heavy that they may hop rather than move in bands, which the calculation assumes.", "The bands are r²SCAN's, corrected by a fit to HSE06's own levels at 57 k-points. Near the edges the fit misses a point that is left out of it by about 2 meV, on average.", "The bands have a gap of 7.10 eV, against a gap of 6.31 eV in r²SCAN with spin–orbit coupling.", "Within 0.3 eV of their top, the valence bands have maxima at a point near k = (0.52, 0, 0) (2 valleys), at Γ (one valley, shared by 2 bands, 0.03 eV lower), at a point near k = (0.33, 0, 0.5) (2 valleys, in one spin–orbit branch, 0.08 eV lower), at a point near k = (0.11, 0.01, 0) (2 valleys, 0.12 eV lower) and further off at other points. Here k is in the reciprocal axes of the conventional cell. Valleys with a barrier of under 15 meV between them count as one. Where the coupling parts the spins, a valley that is named for a point may lie beside it.", "The highest power factor is sought among the dopings of 10¹⁷ to 10²¹ per cm³ that give the coefficient the carriers' own sign, and leave the Fermi level within 0.5 eV of the gap. At 300, 600 and 900 K it is still rising at one of those limits.", "The remaining notes are on the crystal's structure and ground state.", "The crystal lies 9 meV per atom above another structure of this formula, one built by analogy with a form of KLiB₂H₈, in space group Pnma."]}, "run_times": {"this_property": ["r²SCAN+SOC single point with band energies, 4 runs (24 atoms, 45 k-points): from 9 s (bands at 12 k-points) to 36 s (bands at 155 k-points) on 16 vCPUs (AMD EPYC), summing to 79 s.", "Gaussian-process model of a hybrid's correction to the bands, 3 runs: 2 to 4 s each on 4 vCPUs (Intel Xeon), summing to 9 s.", "HSE06+SOC single point with band energies, 2 runs (24 atoms, 32 k-points, light settings): 2.0 min (bands at 25 k-points) and 2.2 min (bands at 20 k-points) on 16 vCPUs (AMD EPYC).", "BoltzTraP2, band interpolation and Boltzmann transport (24 atoms, 24 bands, 192 irreducible k-points): 10 s on 4 vCPUs (Intel Xeon).", "BoltzTraP2, band interpolation and search for valleys (24 atoms, 24 bands, 192 irreducible k-points): 4 s on 4 vCPUs (Intel Xeon).", "Together these used 90 vCPU-minutes."]}}